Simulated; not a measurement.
{"formula": "La4PTe2Se", "space_group": "P2/m", "property": "plasma frequency and Fermi velocity", "method": {"name": "r²SCAN+rVV10", "program": "The DFT code and BoltzTraP2 26.3.1", "known_error": "In our tests on 28 metals, its plasma frequencies missed the measured ones by 13% in the median and were mostly too high, most of all in the magnets Fe and FeSn, at 1.7 and 2.6 times the measured."}, "notes": ["BoltzTraP2 interpolated the bands from 1743 irreducible k-points. The sums over the Fermi surface are at 300 K, without spin–orbit coupling. The plasma frequency is Drude's, unscreened. All electrons are taken to have one mean free path λ, which isn't calculated. Correlations that make electrons heavier are left out."], "structure": {"cell": {"a": 7.608, "b": 4.37, "c": 7.803, "beta": 108.74}, "sites": [["La", "2m", 0.2496, 0, 0.7792], ["La", "2n", 0.2299, 0.5, 0.2166], ["P", "1a", 0, 0, 0], ["Te", "1f", 0, 0.5, 0.5], ["Te", "1g", 0.5, 0, 0.5], ["Se", "1e", 0.5, 0.5, 0]], "relaxed_in": "r²SCAN+rVV10", "starting_structure": "a calculated one from the Alexandria database"}, "values": {"plasma_frequency_eV": 2.87, "rms_fermi_velocity_1e5_m_per_s": 4.73, "resistivity_times_mean_free_path_1e-16_ohm_m2": 29.8, "lowest_plasma_frequency_eV": 2.33, "highest_plasma_frequency_eV": 3.21, "resistivity_times_mean_free_path_along_best_axis_1e-16_ohm_m2": 24.2, "resistivity_times_mean_free_path_along_worst_axis_1e-16_ohm_m2": 41.4}, "ground_state": {"method": "r²SCAN+rVV10", "program": "dft", "energy_above_hull_meV_per_atom": 0, "magnetic_order": "none"}, "notes_on_the_results": {"notes": ["The plasma frequency is 3.21 eV along a, 2.98 along b and 2.33 normal to the ab plane, with a root mean square of 2.87. On their own k-mesh, these sums have 0.43 states per eV and atom at the Fermi level.", "The resistivity times λ is 24.2 × 10⁻¹⁶ Ω m² at 2° from a, 28.3 along b and 41.4 at 2° from the normal to the ab plane, with a harmonic mean of 29.8."]}, "run_times": {"this_property": ["r²SCAN+rVV10 single point with band energies, 7 runs (8 atoms, 200 k-points): from 13 s (bands at 95 k-points) to 45 s (bands at 1,743 k-points) on 16 vCPUs (AMD EPYC), summing to 2.5 min.", "BoltzTraP2, band interpolation and Boltzmann transport, 4 runs (8 atoms, 4 bands): from 2 s (95 irreducible k-points) to 14 s (1,743 irreducible k-points) on 4 vCPUs (AMD EPYC), summing to 22 s.", "Together these used 42 vCPU-minutes."]}}